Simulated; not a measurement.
{"formula": "InCl", "space_group": "P2_13", "property": "the band gap in the modified Becke–Johnson potential, a semilocal stand-in for a hybrid", "method": {"name": "the mBJ potential, starting from the crystal as relaxed in r²SCAN+rVV10", "program": "VASP 6.6.1", "run_in": "mBJ", "in_general": "Tran and Blaha's potential (2009) is made for gaps. It is self-consistent on the ground state's structure and magnetic order, without spin–orbit coupling. In our tests against measured gaps, it erred by 0.2 eV without bias for 29 common s–p semiconductors, where r²SCAN was 0.55 too low. mBJ averaged 0.7 too low for wide-gap insulators, 0.4 for empty d shells and 1.3 for copper(I). Open d shells can be far off. VASP gives the potential and its levels, and our own scripts find the band edges.", "caveats": ["The authors of mBJ fitted its two parameters to the measured band gaps of 23 solids, and this crystal may have been among them."]}, "values": {"band_gap_in_mBJ_in_eV": 2.45, "excess_of_the_least_direct_gap_over_the_band_gap_in_mBJ_in_eV": 0.01}, "structure": {"cell": {"a": 12.148}, "sites": [["In", "4a", 0.0337, 0.0337, 0.0337], ["In", "4a", 0.4642, 0.4642, 0.4642], ["In", "12b", 0.0318, 0.7488, 0.7832], ["In", "12b", 0.0287, 0.7517, 0.285], ["Cl", "4a", 0.2068, 0.2068, 0.2068], ["Cl", "4a", 0.8025, 0.8025, 0.8025], ["Cl", "12b", -0.0055, 0.3041, 0.9433], ["Cl", "12b", 0.0156, 0.3054, 0.4393]], "relaxed_in": "r²SCAN+rVV10", "starting_structure": "a measured one from the Crystallography Open Database"}, "notes_on_the_results": {"notes": ["Band gap in mBJ, by VASP, on the structure that r²SCAN+rVV10 gave: 2.45 eV, indirect, from a point near k = (0.25, 0.25, 0) to a point near k = (0.25, 0, 0.08). At their nearest, the two edges' k-points lie 0.09 Å⁻¹ apart. The least direct gap is 2.46 eV, at a point near k = (0.25, 0, 0.15). Here k is in the reciprocal axes of the conventional cell.", "The potential's strength c, which follows from the cell's mean of |∇ρ|/ρ, is 1.27. Becke and Johnson's own potential has c = 1.", "Band gap in r²SCAN+rVV10 itself, by our DFT code in the ground state: 2.24 eV, indirect, from a point near k = (0.25, 0.19, 0) to a point near k = (0.28, 0, 0.06)."]}, "run_times": {"this_calculation": ["VASP, mBJ ground state and band-edge search (64 atoms, 2×2×2 k-mesh): 7.7 h on 16 vCPUs (AMD EPYC)."]}}